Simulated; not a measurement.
{"formula": "Sr2MgH6", "space_group": "P-3m1", "property": "point defect", "of": {"defect": "Li on Sr's site"}, "method": {"name": "r²SCAN supercell at one k-point, searched from several starting structures in PBEsol, corrected for its size, and set against HSE06's band edges", "program": "VASP 6.6.1, with our DFT code for the band edges and the permittivity, and pydefect 0.10.1 for the correction", "known_error": "Twenty-four acceptors' levels were 0.26 eV from measured ones on average, and mostly too deep; formation energies were 0.5 eV off for Schottky and Frenkel pairs, nearly all in halides, and a like calculation of neutral oxygen vacancies was 0.8 eV off."}, "notes": ["Charges from +1 to −1 were calculated, in a supercell of 54 atoms whose images lie 9.5 Å apart. There, at one mean-value k-point, away from Γ, VASP relaxed nine defect structures with PBEsol, and then, with r²SCAN, the best at each charge that the defect held. A relaxation stops, often at its first step in the second functional, once it is predicted to gain under 4 meV more in the first or 8 meV in the second, and that gain is counted. One that runs out of steps may have up to 50 meV left. The size correction (after Kumagai and Oba) uses a static permittivity of 11.9 to 17.2 by axis.", "This Li has no valence electron left to give once the defect's charge is −1, so at +1 the further holes are on the host's atoms. Only the nearest neighbours are listed, so longer bonds may be left out. HSE06 often makes so wide a gap too narrow, by a few tenths of an eV or, in the widest, by over 2 eV, so levels may lie further from one edge or both than is given, and one just inside the true gap may be missed. The edges' error also passes into the formation energies of charged states, and of those with a shallow or localised carrier.", "The remaining notes are on the crystal's structure and ground state.", "The gap in r²SCAN is typically 20 to 30% too narrow, by our tests."], "caution": "Some of these results are doubtful; see the notes after them.", "structure": {"cell": {"a": 5.471, "c": 4.187}, "sites": [["Sr", "2d", "1/3", "2/3", 0.2636], ["Mg", "1a", 0, 0, 0], ["H", "6i", 0.1767, 0.8233, 0.7652]], "relaxed_in": "r²SCAN", "starting_structure": "a calculated one from the Materials Project"}, "values": {"host_band_gap_eV": 3.72, "stable_charges": [1, -1], "transition_levels": [{"charges": "+1/-1", "above_valence_band_eV": 1.32, "below_conduction_band_eV": 2.4}], "formation_energy_with_fermi_level_at_valence_band_top_eV": {"+1": 0.84, "-1": 3.48}, "formation_energy_with_fermi_level_in_mid_gap_eV": 1.62, "growth_for_these_energies": {"chemical_potentials_from_elements_at_0_K_eV": {"Li": -0.58, "Sr": -1.05}, "in_equilibrium_with": ["elemental Mg", "solid SrH₂ from the Materials Project", "solid SrMgH₄ from the Materials Project", "solid LiSrH₃"]}}, "ground_state": {"method": "r²SCAN", "program": "our DFT code", "energy_above_hull_meV_per_atom": 5, "magnetic_order": "none"}, "notes_on_the_results": {"notes": ["Aligned by the mean electrostatic potential, HSE06's valence-band top lies 0.38 eV below r²SCAN's, and its conduction-band bottom 0.06 eV above r²SCAN's, whose gap is 3.28 eV with the supercell's settings. Unless it is said below, a deep level stays put while those edges move, so its depth changes by that edge's shift.", "The level (+1/−1) takes more than one electron at once (negative U), and there the charge 0 lies 0.97 eV higher with its hole self-trapped (and its self-interaction taken out).", "At a charge of −1, it has 6 H at 1.89 to 2.84 Å, where Sr had 12 H at 2.56 to 2.74 Å (of which 6 H are now 3.08 to 3.44 Å away), and lies 0.9 Å off the site. At a charge of +1, it has 7 H at 1.98 to 2.71 Å, where Sr had 12 H at 2.56 to 2.74 Å (of which 5 H are now 2.95 to 3.27 Å away), and lies 0.6 Å off the site, and 4 H atoms have moved 0.9 to 1.1 Å off their sites, and two H have formed a bond of 0.80 Å.", "By these energies the crystal can't form from H₂ at 1000 K and 1 bar (−0.71 eV for H), so, of the growths that its competing phases allow, the one that needs the least of that gas is taken, whether or not it is the best. These energies put the crystal 5 meV per atom above its competing phases of other formulas, which is within the functional's error, so it is taken as level with them, which narrows the chemical potentials' range or fixes them.", "At a charge of 0 the hole is trapped on the sites of two H that were 2.56 Å apart and have closed to 1.08 Å, and its level is taken to move with the valence-band top. The orbital beside those two H is unlike the valence band's, so a better functional would move the two differently, and the energy is less certain than usual. Zero-point motion, which is large for H, is left out.", "These further numbers aren't settled. The distortion that traps the hole costs 2.50 eV, so that its light would peak at 0.87 eV.", "With the Fermi level at the valence-band top, the formation energy is 3.13 eV at a charge of 0. By these runs that charge is never stable.", "With the Fermi level less than 0.24 eV below the conduction-band bottom its energy is below zero, so it would form until it had pushed the Fermi level back."]}, "run_times": {"this_property": ["Our DFT code, r²SCAN single point (9 atoms, 150 k-points): 7 s on 4 vCPUs (Intel Xeon).", "Our DFT code, HSE06 single point with band energies (9 atoms, 60 k-points, bands at 2 k-points): 7 s on 16 vCPUs (Intel Xeon).", "Our DFT code, r²SCAN single point with band energies (9 atoms, 189 k-points, bands at 4 k-points): 6 s on 4 vCPUs (Intel Xeon).", "Our DFT code, r²SCAN DFPT Γ-point phonons, permittivity and Born charges with their ground state (9 atoms, 150 k-points, further k-points of its own for the field's response): 10 s on 16 vCPUs (AMD EPYC).", "pydefect, finite-size charge corrections, 18 runs: 2 to 3 s each on 4 vCPUs (AMD EPYC), summing to 49 s.", "Its runs, timed or not, include those on the perfect crystal, and any on an element, but not those behind its hull of competing phases."]}}